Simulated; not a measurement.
{"fragment": "SiH3", "formula": "SiH3", "covered_by": "CO*, 12 in the cell, or 9.6 a nm²", "face": "tetragonal WSi₂(112)", "about": "Part of a network of reactions for the thermal atomic layer deposition of WSi2 on itself. The slab was cut from the crystal at rev-vdW-DF2's lattice (a = 3.226, c = 7.858 Å), and is 8.4 Å thick, with its lowest 57% of atoms held and Si outermost. In rev-vdW-DF2 it had the lowest surface energy of 19 endings of 9 low-index faces that aren't polar, each in its smallest cell, at chemical potentials midway between those of the film's equilibria with its two neighbouring solids. In rev-vdW-DF2's tests of this slab with Cl, CO and an adatom, a finer k-mesh than the energies' moved an energy of adsorption by up to 0.005 eV (0.3%), a wider cell (where the site was the same) by 0.04 eV (2.4%), and more held layers by 0.09 eV (5.5%), where the percentages are of those energies' mean size. Its outer atoms shift off their symmetric places, in patterns that lie within 0.02 eV a cell of one another. The film is taken to be this form of the crystal, though it may grow in another, or be amorphous.", "method": "Plane-wave PAW DFT in our DFT code. rev-vdW-DF2 made the structures and vibrations, from starts that learned potentials proposed, and r²SCAN+rVV10, optB88-vdW and RPBE are single points on those structures. optB88-vdW is close kin to rev-vdW-DF2, so their agreement shows little. RPBE has no dispersion, so it binds large fragments too weakly, to the slab and to each other. A star marks what is adsorbed. Energies are electronic, with no zero-point energy unless they say so. PET-MAD ran with D3 dispersion. The slab is W24Si60, with its lowest 48 atoms held, in a cell of 1.24 nm² by 25 Å, with a dipole correction. Its k-mesh is 2×2 shifted for structures and 3×3 for energies, which are extrapolated from a Gaussian smearing of 0.2 eV. Each energy had a search for lower electronic states. rev-vdW-DF2's also tested for a magnet, and the other methods have spin only where it found one. In a bond or a structure the slab's atoms are marked (s) and the layer's (l), and z is from the slab's highest atom under the layer alone. Atoms count as bonded within 1.22 times the sum of their covalent radii plus 0.1 Å, and hollows of different stacking aren't told apart. Wavenumbers are with the slab held still, so by the reduced mass the stretch of a bond to one of its atoms is too low, by up to about half where that atom is much the lighter. The layer is held still too, so the stretch of a heavy atom's bond to one of its light atoms can be several times too low. The layer's copies are spectators, and whatever the equation names is added to them. Every structure has that same count, which stay whole on the slab but are arranged anew, and its energy is taken against the layer alone, as its own search arranged it, which needn't be the lowest way. What is added can squeeze the spectators into the rest of a small cell, which can cost more than on a wide face at this coverage. Only a metal atom that is added, bare or in a complex, may bond to spectators, and not if one of its ligands is their like. Any other bond to one counts as another species, and so as another step. Whether such a layer would form, or last at a process's temperature, isn't tested here.", "the_layer_alone_in_rev-vdW-DF2": {"copies_by_their_bonds": {"C to 2 Si": 5, "C to 1 W": 3, "C to 1 Si and 1 W": 3, "C to 1 Si": 1}, "it_rebuilds_the_face": "It moves atoms of the slab by up to about 1.7 Å."}, "known_errors": ["Against 9 binding energies of H, O and small molecules on Ru, Rh and Ir, derived from measurements, the mean absolute error was 0.33 eV (29% of the mean size) in rev-vdW-DF2, 0.49 (43%) in r²SCAN+rVV10, 0.33 (29%) in optB88-vdW and 0.29 (25%) in RPBE. In rev-vdW-DF2, all of them were too strong. RPBE's error is mostly that of NH₃ and two alkanes, which it binds too weakly or not at all. In rev-vdW-DF2, 7 differences between them of over 0.2 eV (0.61 on average) were 25% off, and 100% had the right sign. So rev-vdW-DF2 missed our pass mark (0.2 eV and 25%, with differences under 50% off and 85% right in sign). Trends between faces are barely tested. No measured case had a halogen, a precursor or a large ligand, or was on Mo or a compound.", "That check is of clean faces. Among spectators only two values were checked, water's binding among O on Ru and CO's barrier to burning among O on Rh (with 0.44 of a layer, against the measured 0.5), and the mean absolute error was 0.18 eV (20% of the mean size) in rev-vdW-DF2, 0.33 (37%) in r²SCAN+rVV10, 0.18 (21%) in optB88-vdW and 0.27 (30%) in RPBE. These are too few for a pass.", "A lower arrangement may exist. A fragment that is no step's reactant has seldom had such a start.", "Of 161 random states and tops on covered faces, a search twice as long from another seed found one lower by over 0.1 eV for 29 (18%), by 1.12 eV at most, and only a higher one for 25. It found one for 1 of the 2 that had none.", "In 14 random cases with no spin in the narrower cells, VASP's r²SCAN+rVV10 gave the saddles' heights over their two ends within 0.008 eV of this program's on average (1.0% of their mean size), and 0.04 eV at worst."], "search": "The learned potential PET-MAD relaxed 124 starts, and then 64 changes to the lowest. Some were set aside, as it bonded to a spectator (27 starts); two spectators came within bonding distance (27 starts); one of the slab's atoms left its site (18 starts); a spectator broke up (5 starts); a spectator rose out of contact with the slab (2 starts); it broke up (2 starts). Another learned potential relaxed the lowest again. DFT relaxed 4 of the proposed structures.", "reaction": "SiH4(g) → SiH3* + 0.5 H2(g)", "its_energy_eV": {"clean": {"rev-vdW-DF2": -0.83, "r²SCAN+rVV10": -0.9, "optB88-vdW": -0.84, "RPBE": -0.55}}, "in_rev-vdW-DF2": {"bonded": "Si to 1 Si", "bonded_on_the_clean_face": "Si to 1 Si", "bonds_to_the_slab_Å": {"Si1–Si(s)": [2.39]}, "own_bonds_Å": {"Si1–H2": 1.49, "Si1–H3": 1.49, "Si1–H4": 1.49}, "bader_charge_e": 0.28, "bader_charges_e": {"Si1": 2.14, "H2": -0.63, "H3": -0.6, "H4": -0.63}, "work_function_eV": {"the_layer_alone": 6.02, "with_it": 5.78}, "wavenumbers_cm-1": "123 125 269 332 475 556 814 895 955 2150 2175 2199", "to_the_nearest_spectators_Å": ["H3–O(l) 2.69", "Si1–O(l) 2.92", "H4–O(l) 2.95"], "structure_Å": "Si1 0.00 0.00 2.01; H2 -0.16 1.47 2.19; H3 1.03 -0.56 2.92; H4 -1.34 -0.64 2.19; Si(s) 0.49 -0.32 -0.31; O(l) 2.89 -2.37 2.23; O(l) 2.21 1.82 1.45; O(l) -3.64 -2.43 1.76"}, "doubts": ["Some of these results are doubtful; see the notes after them."], "notes_on_the_results": {"doubts": ["SiH3*, with the layer, moves an atom of the slab by about 1.64 Å, so it doesn't simply lie on the face as that was cut.", "In rev-vdW-DF2 1 of 4 starts of SiH3* didn't stay as they were. The lowest of those moved an atom of the surface by 2.3 Å, 0.64 eV below the given state, which may be short-lived.", "In rev-vdW-DF2 2 of 3 starts of SiH3* on the clean face didn't stay as they were. The lowest of those became SiH2* + H*, 0.44 eV below the given state, which may be short-lived.", "The layer itself may not last. In rev-vdW-DF2 a structure of it in which one of the slab's atoms left its site lay 1.03 eV lower, and was set aside."]}, "run_times": ["a search for a fragment's layers with the learned potential PET-MAD (140 atoms): 8,206 s on 16 vCPUs (AMD EPYC).", "anneals by molecular dynamics, and relaxations with a learned potential, and not DFT (108 atoms): 87 s on one shared H100.", "relaxations with a learned potential, and not DFT, 2 runs (108 to 112 atoms): 2 s each on one shared H100.", "rev-vdW-DF2 relaxation of a slab in our DFT code, 9 runs (108 to 112 atoms): 105 to 490 s each on 16 vCPUs (AMD EPYC, Intel Xeon).", "rev-vdW-DF2 single point on a slab in our DFT code, with a search for lower electronic states, 5 runs (108 to 112 atoms): 20 to 670 s each on 16 vCPUs (AMD EPYC, Intel Xeon).", "a search for a fragment's poses with the learned potential PET-MAD (88 atoms): 167 s on 16 vCPUs (AMD EPYC).", "a search for a fragment's poses among spectators with the learned potential PET-MAD (112 atoms): 777 s on 16 vCPUs (AMD EPYC).", "r²SCAN+rVV10 single point on a slab in our DFT code, with a search for lower electronic states, 3 runs (108 to 112 atoms): 177 to 221 s each on 16 vCPUs (AMD EPYC, Intel Xeon).", "optB88-vdW single point on a slab in our DFT code, with a search for lower electronic states, 3 runs (108 to 112 atoms): 64 to 156 s each on 16 vCPUs (AMD EPYC, Intel Xeon).", "RPBE single point on a slab in our DFT code, with a search for lower electronic states, 3 runs (108 to 112 atoms): 41 to 61 s each on 16 vCPUs (AMD EPYC, Intel Xeon).", "rev-vdW-DF2 force constants of an adsorbate by finite differences in our DFT code (112 atoms): 393 s on 16 vCPUs (Intel Xeon)."]}